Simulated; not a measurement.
{"formula": "PdUCl6", "space_group": "C2/m", "property": "electric field gradients and quadrupole couplings", "method": {"name": "r²SCAN+rVV10", "program": "dft", "known_error": "In our tests on 74 crystals, none a known magnet or with a U, 83 quadrupole couplings lay typically 10% from the measured ones, but small ones can be far off, and in four salts with nearly degenerate d orbitals Fe's Mössbauer splittings were mostly 1.6 to 3 times too large."}, "notes": ["The gradients are for atoms at rest. Vzz is the tensor's principal value of largest size. A coupling is the size of eQVzz/h, for the isotope's tabulated quadrupole moment Q (Stone, IAEA, INDC(NDS)-0833, 2021). A site's number counts its element's sites in the structure's order.", "Spin–orbit coupling is left out, which can move the gradients at and beside U. In our tests it moved some heavy elements' by next to nothing, and Bi's in Bi₂Se₃ by over half.", "The remaining notes are on the crystal's structure and ground state.", "A partly filled 5f shell has several states in r²SCAN, and a calculation can end in one that is up to 0.1 eV per atom above the lowest, with another gap and another ranking of the magnetic orders. In our tests against measurement, r²SCAN bound uranium's fluorides and chlorides too strongly, by 0.06 to 0.24 eV per atom, and most at its highest valences.", "The ground state's moments on uranium are the spins alone, without the orbital moments that spin–orbit coupling brings. The real moments on uranium, and their order, may be quite different, or they may vanish.", "r²SCAN puts the filled 5f levels of uranium too high and the empty ones too low, so the real gap may be much wider than r²SCAN's, as it was by 1.5 to 2 eV in our tests of three dioxides.", "r²SCAN+rVV10 can choose the wrong magnetic order, or give one to a crystal that really has none."], "caution": "Some of these results are doubtful; see the notes after them.", "values": {"sites": {"Pd": {"Vzz_1e21_V_per_m2": null}, "U": {"Vzz_1e21_V_per_m2": null}, "Cl1": {"Vzz_1e21_V_per_m2": 7.44, "asymmetry": 0.03, "Vzz_axis": "towards a neighbouring U", "isotope": "35Cl", "quadrupole_coupling_size_MHz": 14.7, "highest_NQR_line_MHz": 7.35}, "Cl2": {"Vzz_1e21_V_per_m2": 9.07, "asymmetry": 0.93, "isotope": "35Cl", "quadrupole_coupling_size_MHz": 17.9, "highest_NQR_line_MHz": 10.2}}}, "structure": {"cell": {"a": 6.457, "b": 10.915, "c": 7.021, "beta": 122.88}, "sites": [["Pd", "2a", 0, 0, 0], ["U", "2c", 0, 0, 0.5], ["Cl", "4i", 0.4608, 0, 0.7304], ["Cl", "8j", 0.0005, 0.1662, 0.24]], "relaxed_in": "r²SCAN+rVV10", "starting_structure": "a calculated one from the Alexandria database"}, "ground_state": {"method": "r²SCAN+rVV10", "program": "dft", "energy_above_hull_meV_per_atom": 49, "magnetic_order": "antiferromagnetic"}, "notes_on_the_results": {"notes": ["In 10²¹ V/m², Vzz comes out as −18.5 (asymmetry 0.01) at Pd. That isn't given as a value, since it's what is left of large parts that cancel, on which our codes have disagreed.", "In 10²¹ V/m², Vzz comes out as −7.04 (asymmetry 0.33) at U. That isn't given as a value, since the f shell may be partly filled, and this calculation can't be relied on for which of its orbitals are filled.", "By Löwdin's projections, Cl1's p orbital along the axis of Vzz holds 1.65 electrons, and the two across it 1.80 each on average; Cl2's p orbital along the axis of Vzz holds 1.69 electrons, and the two across it 1.78 each on average. These counts move charge from anions to cations, so they compare only between sites with like neighbours, and to about 0.03 electron. In our tests an imbalance of under 0.2 electron followed the gradient poorly.", "The gradients are those of the magnetic state, whose order, uneven filling of the orbitals or slight distortion can give a site a gradient or an asymmetry that the structure's symmetry forbids. Where it makes a site's atoms differ, the largest is given. Vzz runs from ±8.53 to 9.07 at Cl2. An NQR line leaves out the hyperfine field of that order, which would split it.", "Where the asymmetry is near 1, Vzz's sign and axis say little.", "The remaining notes are on the crystal's structure and ground state.", "In its magnetic order, a distortion shifts atoms by up to 0.02 Å, which is averaged out in the structure that is given."]}, "run_times": {"this_property": ["r²SCAN+rVV10 single point with electric field gradients (32 atoms, 72 k-points, spin-polarised): 5.2 min on 16 vCPUs (Intel Xeon).", "r²SCAN+rVV10 single point (32 atoms, 72 k-points, spin-polarised): 9.7 min on 16 vCPUs (Intel Xeon).", "Together these used 4.0 vCPU-hours."]}}